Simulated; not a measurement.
{"material": "amorphous SiO₂/largely crystalline HfO₂ with an oxide layer of 75% Dy and 25% B", "family": "dipole layers between amorphous silica and largely crystalline hafnia", "design": {"dopant": "Dy", "codopant": "B", "share": 25}, "added_cations_1e14_per_cm2": {"B": 1.81, "Dy": 5.44}, "method": "Learned potentials made this structure. NEP89 quenched the two films, and PET-MAD relaxed them, and then, with every mass set to 25 u, melted the middle of the stack at 5000 K, held it at 3200 K for 4.5 ps, cooled it to 1400 K in 9 ps and then to 100 K, and relaxed it. r²SCAN in our DFT code at 500 eV (PAW, Γ point, dipole correction) then relaxed it for up to 12 steps, towards 0.12 eV/Å. Atoms tagged 0 stayed where the potentials put them, and those tagged 2 moved as one body. The undoped stacks' and crystalline oxides' values were calculated beforehand in our DFT code, with the same PAW files. A threshold shift is the vacuum step of a blank, which is the same stack with a layer of HfO₂, less this stack's. The learned potential is poor for open 4f shells, so it melted Y in place of Dy, and only the DFT relaxation tells the two apart. There Dy is trivalent, with its 4f electrons held in the core, so their levels are left out of the gap.", "check_against_measurements": "This method missed its check: for six elements, differences between mean shifts were 0.32 V off, where 0.25 was allowed and predicting no change gives 0.44. That supports a large change's direction, and not its size. The other quantities are unchecked. No measured shift was compared for B. Measured with Dy alone, in other stacks: about −0.25 V from a 1 nm cap, of which an unknown share reached the interface (Van Elshocht et al., Journal of Vacuum Science and Technology B 27, 209, 2009).", "limits": "There is no silicon channel, gate metal or fixed charge, and the layer was put at the interface by hand. The potentials have no explicit long-range electrostatics. PET-MAD's energies favour large dipoles more than r²SCAN's do, so it probably exaggerates differences between layers. The slab's free faces can set its gap. The melt's height is fixed by an assumed volume for each oxide, which the added thickness mostly repeats.", "note": "This is one small glass. Its step scatters from glass to glass by 0.6 to 1.2 V, depending on the layer, so only the mean of many is a prediction. A state's shares are as our DFT code divides it among the atoms, and another division would give other shares.", "caution": "Some of these results are doubtful; see the notes after them.", "zero_of_the_shifts": "The blank only adds HfO₂ to HfO₂, which should shift nothing, yet its vacuum step lies 0.26 ± 0.05 V from that of the stack with no layer, for an unknown cause. So the zero of these shifts is unsure by about that much, and those from the blank were mostly more negative than the measured ones. This layer's mean shift is negative from the blank and positive from the stack with no layer, so the calculation doesn't show which way it moves a threshold.", "threshold_shift_of_all_cells_V": {"mean": -0.259, "standard_error": 0.069, "cells": 128, "mean_from_the_stack_with_no_layer": 0.006}, "r2SCAN": {"vacuum_step_hafnia_less_silica_eV": -1.095, "slab_gap_eV": 4.113, "highest_filled_state_shares": {"O": 0.95, "Si": 0.02, "Hf": 0.0, "Dy": 0.02, "B": 0.0}, "lowest_empty_state_shares": {"O": 0.42, "Si": 0.0, "Hf": 0.57, "Dy": 0.0, "B": 0.0}, "threshold_shift_V": -0.244, "largest_force_left_eV_per_angstrom": 0.109, "dopants": {"B": {"effective_coordination_number": 2.94, "oxygen_bond_angstrom": 1.366, "share_of_its_oxygens_on_Si": 0.2, "share_of_its_oxygens_on_Hf": 0.4}, "Dy": {"effective_coordination_number": 4.92, "oxygen_bond_angstrom": 2.231, "share_of_its_oxygens_on_Si": 0.52, "share_of_its_oxygens_on_Hf": 0.59}}, "Si_O_Si_bridges": 40, "oxygens_on_one_Si": 16, "O_O_bonds": 0}, "structure_from_the_learned_potentials": {"cell_angstrom": [10.5, 10.5, 30.0], "elements": "O Si O O O O Si O O O Si O O O Si O O Si O Si O Si O O O Si O Si Si O Si Si O O O O Si O O O O O Si O O O O O Si Si Si Si O O O O O O O O Si O O Si Si Si O O Si O Si O Hf O O O Hf Hf Hf O O O Hf Hf O O O Hf Hf O O Hf O O O O Hf O O Hf Hf Hf O O O O O O Hf O Hf O O O O O Hf O Hf Hf O Hf O Hf O O O O O O Hf O Hf O O O O O Hf Hf O O O O Dy Dy Dy O B Dy O O O O O O O Dy Dy B O O O O", "tags": "10101111011001011011101010001011110111000010000100101010010000010110110022222221112212211212111112211222112221112121212121212121221122121211121111111111111111111111", "positions_angstrom": [[4.253, 4.126, 15.362], [9.276, 6.598, 9.2], [2.572, 0.326, 11.525], [2.996, 5.014, 5.483], [6.987, 3.272, 10.914], [8.403, 9.166, 12.851], [0.781, 6.66, 15.167], [10.272, 0.316, 11.783], [1.563, 6.036, 7.214], [8.473, 5.949, 10.531], [1.221, 0.992, 12.199], [9.256, 2.443, 7.767], [2.486, 1.594, 9.207], [7.115, 6.0, 20.458], [8.118, 1.306, 7.656], [7.385, 0.732, 11.582], [3.253, 6.312, 11.934], [5.619, 5.34, 8.754], [5.013, 1.291, 10.577], [3.463, 0.648, 10.204], [2.116, 6.01, 15.877], [3.418, 9.474, 7.737], [2.478, 4.276, 13.458], [8.483, 7.932, 8.682], [4.231, 2.138, 13.617], [4.455, 5.193, 6.186], [5.246, 6.572, 5.824], [1.819, 4.564, 6.55], [7.061, 9.511, 18.234], [4.248, 5.209, 7.844], [1.066, 1.5, 15.357], [0.554, 3.631, 10.683], [9.865, 5.895, 15.455], [9.464, 3.463, 10.952], [0.328, 7.123, 9.146], [5.859, 6.976, 12.126], [8.792, 0.176, 12.491], [1.253, 2.473, 11.532], [0.644, 3.569, 9.055], [4.739, 2.2, 7.9], [10.146, 8.079, 6.772], [4.772, 8.794, 7.161], [8.198, 4.411, 11.254], [6.522, 4.073, 8.235], [7.016, 1.912, 6.622], [3.622, 9.763, 9.34], [6.17, 6.789, 8.282], [1.059, 5.03, 11.328], [5.922, 2.996, 7.144], [5.887, 7.631, 6.908], [6.649, 1.698, 10.464], [8.675, 8.676, 7.256], [1.315, 0.986, 13.8], [8.685, 10.321, 7.305], [8.622, 1.304, 13.652], [0.257, 4.085, 6.447], [2.465, 3.141, 7.072], [8.215, 4.879, 12.791], [2.119, 8.528, 7.59], [7.323, 1.287, 9.071], [10.026, 3.853, 7.901], [3.101, 0.407, 7.004], [5.366, 3.873, 5.884], [4.816, 5.831, 11.785], [0.922, 7.451, 7.653], [3.998, 3.714, 13.799], [4.954, 4.531, 12.754], [9.201, 5.213, 8.301], [1.968, 5.555, 12.584], [5.179, 5.301, 10.278], [3.167, 1.871, 7.752], [7.318, 8.254, 6.418], [9.7, 2.456, 22.988], [8.345, 9.46, 24.448], [3.094, 5.956, 24.458], [8.345, 5.955, 24.449], [9.713, 5.955, 22.981], [7.044, 4.203, 24.087], [9.713, 9.457, 22.979], [8.861, 4.267, 19.066], [5.55, 2.603, 17.314], [7.157, 8.981, 16.69], [1.798, 7.705, 24.088], [7.05, 7.706, 24.079], [1.853, 5.684, 20.35], [8.286, 0.72, 22.498], [5.895, 2.458, 24.516], [6.225, 4.157, 16.155], [8.541, 7.479, 20.245], [3.037, 4.198, 22.507], [5.744, 4.019, 19.73], [1.79, 0.708, 24.095], [0.427, 3.004, 15.316], [0.277, 0.444, 16.257], [4.201, 2.328, 20.856], [0.58, 0.479, 19.583], [5.638, 6.141, 19.034], [0.643, 2.456, 24.517], [5.566, 4.204, 22.703], [9.111, 5.428, 17.366], [0.308, 4.393, 19.938], [4.461, 5.956, 22.985], [0.317, 4.203, 22.705], [5.905, 5.961, 24.508], [3.289, 9.539, 20.692], [9.644, 2.66, 20.888], [3.049, 7.708, 22.503], [5.564, 0.71, 22.703], [4.448, 2.457, 22.994], [1.056, 6.526, 13.536], [2.478, 0.892, 20.291], [4.165, 7.526, 18.731], [5.906, 9.454, 24.509], [5.878, 0.08, 18.366], [5.576, 7.708, 22.691], [8.277, 3.892, 16.382], [7.043, 0.709, 24.086], [6.844, 8.217, 19.219], [4.46, 9.458, 22.987], [9.146, 0.729, 20.238], [3.086, 2.459, 24.476], [2.838, 7.612, 20.241], [8.287, 4.197, 22.499], [7.645, 3.949, 20.521], [0.653, 5.96, 24.512], [9.318, 7.264, 18.398], [3.094, 9.459, 24.459], [1.802, 3.011, 20.086], [0.317, 0.71, 22.704], [3.036, 0.72, 22.508], [3.43, 4.272, 20.278], [3.72, 4.789, 18.364], [1.792, 4.203, 24.094], [8.337, 2.458, 24.467], [4.343, 6.079, 20.846], [0.327, 7.707, 22.694], [7.322, 1.893, 20.051], [8.3, 7.708, 22.494], [5.476, 1.95, 19.177], [2.972, 7.628, 16.988], [1.714, 8.122, 18.628], [0.653, 9.453, 24.51], [4.801, 6.893, 16.272], [9.342, 9.325, 20.89], [8.97, 3.414, 14.422], [4.226, 0.708, 16.571], [7.611, 7.111, 13.191], [8.522, 10.22, 18.543], [6.433, 9.281, 15.566], [6.213, 1.352, 13.565], [6.152, 8.206, 14.74], [3.306, 9.361, 16.353], [6.573, 5.951, 14.951], [3.55, 1.183, 18.685], [0.829, 8.078, 15.936], [2.508, 1.876, 16.056], [6.91, 5.601, 17.619], [0.09, 9.337, 17.626], [2.311, 4.01, 16.696], [5.788, 6.972, 15.381], [6.744, 3.076, 14.573], [9.705, 5.912, 20.913], [0.513, 4.728, 17.963], [5.984, 0.014, 15.26]]}, "structure_after_r2SCAN": {"cell_angstrom": [10.5, 10.5, 30.0], "elements": "O Si O O O O Si O O O Si O O O Si O O Si O Si O Si O O O Si O Si Si O Si Si O O O O Si O O O O O Si O O O O O Si Si Si Si O O O O O O O O Si O O Si Si Si O O Si O Si O Hf O O O Hf Hf Hf O O O Hf Hf O O O Hf Hf O O Hf O O O O Hf O O Hf Hf Hf O O O O O O Hf O Hf O O O O O Hf O Hf Hf O Hf O Hf O O O O O O Hf O Hf O O O O O Hf Hf O O O O Dy Dy Dy O B Dy O O O O O O O Dy Dy B O O O O", "tags": "10101111011001011011101010001011110111000010000100101010010000010110110022222221112212211212111112211222112221112121212121212121221122121211121111111111111111111111", "positions_angstrom": [[4.215, 4.185, 15.301], [9.276, 6.598, 9.2], [2.544, 0.331, 11.51], [2.996, 5.014, 5.483], [6.97, 3.267, 10.912], [8.396, 9.203, 12.867], [0.755, 6.765, 15.063], [10.248, 0.339, 11.746], [1.563, 6.036, 7.214], [8.448, 5.959, 10.506], [1.196, 1.01, 12.173], [9.256, 2.443, 7.767], [2.486, 1.594, 9.207], [7.054, 6.108, 20.348], [8.118, 1.306, 7.656], [7.372, 0.722, 11.551], [3.241, 6.372, 11.848], [5.619, 5.34, 8.754], [5.002, 1.292, 10.574], [3.455, 0.647, 10.206], [2.067, 6.083, 15.777], [3.418, 9.474, 7.737], [2.458, 4.36, 13.387], [8.483, 7.932, 8.682], [4.199, 2.216, 13.531], [4.455, 5.193, 6.186], [5.246, 6.572, 5.824], [1.819, 4.564, 6.55], [7.007, 9.609, 18.124], [4.248, 5.209, 7.844], [1.024, 1.574, 15.305], [0.535, 3.655, 10.679], [9.812, 6.052, 15.342], [9.446, 3.493, 10.954], [0.328, 7.123, 9.146], [5.857, 7.048, 12.054], [8.776, 0.204, 12.473], [1.235, 2.496, 11.519], [0.644, 3.569, 9.055], [4.739, 2.2, 7.9], [10.146, 8.079, 6.772], [4.772, 8.794, 7.161], [8.168, 4.428, 11.236], [6.522, 4.073, 8.235], [7.016, 1.912, 6.622], [3.622, 9.763, 9.34], [6.17, 6.789, 8.282], [1.028, 5.073, 11.282], [5.922, 2.996, 7.144], [5.887, 7.631, 6.908], [6.636, 1.696, 10.451], [8.675, 8.676, 7.256], [1.278, 1.012, 13.769], [8.685, 10.321, 7.305], [8.594, 1.354, 13.602], [0.257, 4.085, 6.447], [2.465, 3.141, 7.072], [8.167, 4.92, 12.76], [2.119, 8.528, 7.59], [7.323, 1.287, 9.071], [10.026, 3.853, 7.901], [3.101, 0.407, 7.004], [5.366, 3.873, 5.884], [4.807, 5.901, 11.746], [0.922, 7.451, 7.653], [3.968, 3.789, 13.736], [4.948, 4.628, 12.737], [9.201, 5.213, 8.301], [1.952, 5.635, 12.509], [5.184, 5.303, 10.27], [3.167, 1.871, 7.752], [7.318, 8.254, 6.418], [9.614, 2.567, 22.868], [8.26, 9.571, 24.329], [3.009, 6.067, 24.339], [8.259, 6.066, 24.33], [9.627, 6.066, 22.862], [6.958, 4.314, 23.968], [9.627, 9.568, 22.86], [8.805, 4.397, 18.938], [5.533, 2.694, 17.229], [7.099, 9.042, 16.595], [1.712, 7.816, 23.969], [6.964, 7.817, 23.96], [1.788, 5.795, 20.235], [8.201, 0.831, 22.379], [5.81, 2.569, 24.397], [6.192, 4.23, 16.065], [8.471, 7.592, 20.139], [2.951, 4.309, 22.388], [5.693, 4.119, 19.623], [1.705, 0.819, 23.976], [0.381, 3.072, 15.241], [0.238, 0.526, 16.214], [4.133, 2.432, 20.739], [0.536, 0.576, 19.472], [5.588, 6.243, 18.924], [0.557, 2.567, 24.398], [5.48, 4.315, 22.584], [9.062, 5.551, 17.25], [0.256, 4.505, 19.815], [4.375, 6.067, 22.866], [0.231, 4.314, 22.586], [5.819, 6.072, 24.388], [3.246, 9.647, 20.577], [9.584, 2.785, 20.765], [2.964, 7.819, 22.384], [5.479, 0.821, 22.584], [4.363, 2.568, 22.875], [1.048, 6.632, 13.438], [2.433, 0.997, 20.163], [4.109, 7.62, 18.613], [5.82, 9.566, 24.39], [5.83, 0.184, 18.248], [5.49, 7.819, 22.572], [8.249, 4.013, 16.27], [6.958, 0.82, 23.967], [6.783, 8.328, 19.122], [4.374, 9.569, 22.868], [9.104, 0.837, 20.109], [3.001, 2.57, 24.357], [2.79, 7.721, 20.121], [8.202, 4.308, 22.38], [7.602, 4.07, 20.399], [0.568, 6.071, 24.393], [9.254, 7.393, 18.288], [3.008, 9.57, 24.34], [1.742, 3.114, 19.929], [0.231, 0.821, 22.585], [2.95, 0.831, 22.389], [3.369, 4.376, 20.167], [3.663, 4.877, 18.259], [1.706, 4.314, 23.975], [8.251, 2.569, 24.348], [4.277, 6.185, 20.725], [0.242, 7.818, 22.576], [7.284, 2.005, 19.939], [8.214, 7.819, 22.375], [5.443, 2.054, 19.085], [2.928, 7.73, 16.873], [1.666, 8.235, 18.519], [0.567, 9.564, 24.391], [4.737, 6.94, 16.158], [9.281, 9.435, 20.77], [8.928, 3.447, 14.342], [4.204, 0.819, 16.475], [7.602, 7.15, 13.153], [8.463, 10.32, 18.432], [6.377, 9.342, 15.471], [6.174, 1.4, 13.484], [6.097, 8.271, 14.644], [3.339, 9.441, 16.247], [6.535, 6.021, 14.86], [3.523, 1.267, 18.573], [0.835, 8.184, 15.835], [2.465, 1.962, 15.986], [6.853, 5.695, 17.512], [0.017, 9.391, 17.545], [2.269, 4.096, 16.63], [5.736, 7.035, 15.283], [6.71, 3.113, 14.509], [9.623, 6.012, 20.794], [0.461, 4.853, 17.842], [5.942, 0.081, 15.165]]}, "notes_on_the_results": {"known_limit": "Where our DFT code holds a lanthanide's 4f shell in the core, it uses pslibrary's PAW files with an added f projector. That projector was set by agreement with VASP, so a repeat in VASP isn't wholly independent. "}, "run_times": ["melt and quench of 2 cells with the learned potential PET-MAD, 64 runs (164 atoms): 3,274 to 5,510 s each on 4 vCPUs (AMD EPYC).", "r²SCAN relaxation in our DFT code, 128 runs (164 atoms): 138 to 979 s each on 16 vCPUs (AMD EPYC, Intel Xeon).", "HSE06 single point in our DFT code, 4 runs (164 atoms): 504 to 807 s each on 16 vCPUs (AMD EPYC)."]}